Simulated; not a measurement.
{"formula": "Cs6BaI8", "space_group": "R-3", "property": "electric field gradients and quadrupole couplings", "method": {"name": "r²SCAN+rVV10", "program": "dft", "known_error": "In our tests on 74 crystals, 83 quadrupole couplings of various elements lay typically 10% from the measured ones, and within 25% four times in five, though small ones can be far off."}, "notes": ["The gradients are for atoms at rest. Vzz is the tensor's principal value of largest size. A coupling is the size of eQVzz/h, for the isotope's tabulated quadrupole moment Q (Stone, IAEA, INDC(NDS)-0833, 2021). A site's number counts its element's sites in the structure's order.", "Spin–orbit coupling is left out, which can move the gradients at and beside I. In our tests it moved some heavy elements' by next to nothing, and Bi's in Bi₂Se₃ by over half.", "The remaining notes are on the crystal's structure and ground state.", "The gap of a halide in r²SCAN+rVV10 is typically 25 to 35% too narrow, by our tests.", "With spin–orbit coupling a gap in r²SCAN+rVV10 is usually too narrow, so it needn't be nearer the real one than the gap without."], "caution": "Some of these results are doubtful; see the notes after them.", "values": {"sites": {"Cs": {"Vzz_1e21_V_per_m2": 2.2, "asymmetry": 0.95, "isotope": "133Cs", "quadrupole_coupling_size_MHz": 0.183, "highest_NQR_line_MHz": 0.035}, "Ba": {"Vzz_1e21_V_per_m2": 0.6, "asymmetry": 0.0, "isotope": "137Ba", "quadrupole_coupling_size_MHz": 3.43, "highest_NQR_line_MHz": 1.71}, "I1": {"Vzz_1e21_V_per_m2": 0.97, "asymmetry": 0.0, "Vzz_axis": "along c", "isotope": "127I", "quadrupole_coupling_size_MHz": 16.2, "highest_NQR_line_MHz": 4.86}, "I2": {"Vzz_1e21_V_per_m2": 5.41, "asymmetry": 0.52, "Vzz_axis": "towards a neighbouring Ba", "isotope": "127I", "quadrupole_coupling_size_MHz": 90.0, "highest_NQR_line_MHz": 25.8}}}, "structure": {"cell": {"a": 11.171, "c": 22.338}, "sites": [["Cs", "18f", 0.0136, 0.4039, 0.9209], ["Ba", "3a", 0, 0, 0], ["I", "6c", 0, 0, 0.3415], ["I", "18f", 0.0071, 0.2574, 0.0857]], "relaxed_in": "r²SCAN+rVV10", "starting_structure": "a calculated one from the Alexandria database"}, "ground_state": {"method": "r²SCAN+rVV10", "program": "dft", "energy_above_hull_meV_per_atom": 47, "magnetic_order": "none"}, "notes_on_the_results": {"notes": ["By Löwdin's projections, I1's p orbital along the axis of Vzz holds 1.83 electrons, and the two across it 1.79 each on average; I2's p orbital along the axis of Vzz holds 1.76 electrons, and the two across it 1.81 each on average. These counts move charge from anions to cations, so they compare only between sites with like neighbours, and to about 0.03 electron. In our tests an imbalance of under 0.2 electron followed the gradient poorly.", "Where the asymmetry is near 1, Vzz's sign and axis say little."]}, "run_times": {"this_property": ["r²SCAN+rVV10 single point with electric field gradients (15 atoms, 4×4×4 k-mesh): 17 s on 16 vCPUs (Intel Xeon).", "r²SCAN+rVV10 single point (15 atoms, 4×4×4 k-mesh): 10 s on 16 vCPUs (AMD EPYC).", "Together these used 7.2 vCPU-minutes."]}}